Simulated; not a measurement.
{"material": "amorphous In₆₃W₂₀Zn₁₇ oxide", "family": "amorphous oxide semiconductors", "design": {"base": "In", "second": "Zn", "second_percent": 17, "third": "W", "third_percent": 20, "fourth": null, "fourth_percent": 0}, "nominal_atomic_percent": {"In": 23.2, "O": 63.17, "W": 7.37, "Zn": 6.26}, "method": "One cell of this glass, which learned potentials quenched from the melt and DFT then relaxed. One cell's values scatter about the glass's. Springs kept the hot anions from pairing. So fast a quench leaves more disorder than a real glass has, and the composition may really crystallise or unmix. VASP then calculated the cells in r²SCAN+rVV10 at one k-point, without spin. A cell counts as relaxed if no force is over 0.15 eV/Å. A learned potential proposes how the ions follow a strain or a field, and directions in which it slides are pinned. That can leave one cell's modulus a fifth too high. The moduli are Voigt's averages, an upper bound. Neighbours are counted within 1.32 times the cation's usual distance to its three nearest anions, and their means are over the cations. The mean bond length averages each kind of bond's median. The formation energy is from the elements' crystals and molecules, whose runs had their own cutoff and k-meshes, with no correction. The electrons' responses are plain r²SCAN's. ε∞ is from our DFT code, by perturbation theory on a 3×3×3 mesh, with the cells as VASP had relaxed them. The ions' part of κ is VASP's, with Born charges from a finite field at one k-point. The spectrum is VASP's, of independent electrons on a 3×3×3 mesh, with the empty bands raised by HSE06's shift. Tauc's line is fitted where α is 30,000 to 200,000 per cm, and no gap is given where it ends well below the cells' lowest transitions. The index is at 633 nm, from our DFT code's ε∞, with that spectrum's dispersion.", "check_against_measurements": {"summary": "Against measurements on dense films and bulk glasses of oxides and oxynitrides, this method's mean error, and its root-mean-square error in a change, were: density 1% low and 5% (45 cases); Young's modulus 18% low and 21% (29 cases); index 1% high and 3% (34 cases); dielectric constant κ 3% low and 37% (76 cases); Tauc gap 13% low and 23% (31 cases, and 1 with no value). Over amorphous materials of all sorts, they were 1% high and 2% for 50 bond lengths, and 1% high and 13% for 53 coordination numbers. No formation energy or thermal conductivity was compared. Those cases had ε∞ from VASP's finite field at one k-point, so the index and κ with our DFT code's ε∞ haven't been compared with measurements.", "properties": {"density": {"bar": "met", "least_change_taken_as_resolved": "12%"}, "Young's modulus": {"bar": "missed, with an error in a change of 21% (23% among films), against a bar of 11% and 64% for predicting no change", "least_change_taken_as_resolved": "26%"}, "refractive index": {"bar": "missed, with an error in a change of 4.1% among films, against a bar of 3.5% and 19% for predicting no change", "least_change_taken_as_resolved": "7%"}, "dielectric constant κ": {"bar": "missed, with an error in a change of 37% (45% among films), against a bar of 15% and 90% for predicting no change", "least_change_taken_as_resolved": "57%"}, "mean bond length": {"bar": "missed, with an error in a change of 2.7% among films, against a bar of 2% and 22% for predicting no change", "least_change_taken_as_resolved": "4%"}, "mean coordination number": {"bar": "missed, with an error in a change of 13% (15% among films), against a bar of 10% and 69% for predicting no change", "least_change_taken_as_resolved": "17%"}}}, "atoms_in_the_cell": {"In": 24, "O": 63, "W": 7, "Zn": 6}, "density_g_per_cm3": 6.943, "youngs_modulus_gpa": 104.365, "mean_coordination": 5.459, "mean_bond_length_angstrom": 2.087, "formation_energy_ev_per_atom": -1.909, "static_dielectric_constant": 18.44, "refractive_index": 2.158, "tauc_gap_ev": 3.117, "bulk_modulus_gpa": 102.846, "shear_modulus_gpa": 39.209, "electronic_dielectric_constant": 4.423, "hse06_gap_between_levels_at_gamma_ev": 3.094, "failures": [], "structure_from_the_learned_potential": {"cubic_cell_side_angstrom": 10.939, "positions_angstrom": {"In": [[10.938, 10.471, 8.031], [1.27, 4.109, 3.763], [1.709, 6.65, 8.506], [6.466, 4.541, 3.738], [8.066, 7.864, 8.165], [6.945, 7.792, 4.814], [1.142, 4.682, 0.236], [9.335, 2.788, 4.251], [9.797, 5.648, 5.419], [3.566, 4.513, 5.932], [5.087, 9.662, 9.388], [6.312, 1.56, 8.721], [9.036, 5.423, 1.901], [8.508, 10.493, 10.758], [3.793, 3.933, 9.08], [9.835, 8.77, 2.986], [6.711, 4.617, 10.231], [2.833, 9.954, 2.954], [4.478, 7.501, 7.151], [9.729, 2.373, 10.144], [0.814, 3.199, 7.484], [7.106, 4.704, 7.01], [0.149, 0.845, 1.744], [0.632, 0.566, 4.905]], "O": [[6.506, 9.736, 5.97], [7.905, 5.672, 8.766], [2.269, 0.504, 1.595], [3.69, 1.947, 10.192], [2.972, 2.982, 7.336], [8.281, 9.761, 1.818], [7.427, 5.857, 0.729], [8.93, 8.418, 9.98], [8.932, 9.693, 7.135], [4.966, 7.385, 5.201], [7.929, 3.435, 2.703], [3.358, 8.055, 9.317], [10.653, 7.41, 4.448], [1.562, 8.375, 0.356], [8.073, 6.75, 6.347], [1.914, 10.936, 9.101], [3.687, 10.115, 0.007], [6.796, 10.729, 9.704], [2.331, 8.395, 4.341], [3.64, 5.674, 7.749], [0.361, 8.595, 8.925], [7.654, 6.358, 3.415], [8.258, 4.127, 5.417], [0.228, 2.117, 3.427], [1.715, 4.454, 9.179], [5.578, 4.688, 5.598], [7.249, 0.65, 4.127], [10.09, 7.384, 1.374], [0.197, 6.388, 10.054], [2.342, 5.775, 4.745], [9.504, 0.852, 5.257], [4.963, 5.692, 2.697], [0.338, 6.551, 6.779], [2.912, 6.128, 0.248], [4.786, 4.327, 10.836], [10.586, 9.98, 0.428], [10.243, 4.824, 3.442], [0.141, 3.841, 5.643], [8.329, 9.339, 4.312], [4.783, 0.017, 3.295], [0.424, 10.186, 3.171], [2.697, 0.456, 4.526], [6.019, 8.148, 8.29], [6.062, 8.714, 2.913], [0.481, 9.525, 6.051], [9.982, 3.582, 8.461], [2.942, 3.005, 4.515], [9.604, 0.536, 9.195], [3.46, 8.181, 2.103], [4.64, 0.345, 8.111], [0.962, 1.789, 10.842], [6.465, 0.528, 1.442], [5.286, 7.81, 0.19], [2.45, 7.932, 6.925], [1.042, 1.096, 6.935], [5.872, 3.615, 8.355], [7.481, 1.187, 7.001], [2.149, 4.072, 1.873], [5.122, 1.767, 5.573], [9.213, 1.317, 0.991], [7.499, 2.655, 10.322], [5.049, 2.811, 2.921], [10.014, 4.267, 0.31]], "W": [[6.794, 10.396, 2.828], [1.141, 7.918, 5.589], [7.966, 10.764, 5.969], [2.549, 0.69, 10.635], [3.472, 7.799, 0.266], [10.775, 8.284, 10.72], [4.228, 1.67, 4.125]], "Zn": [[3.032, 0.991, 7.395], [9.677, 5.238, 9.436], [4.062, 4.293, 1.669], [7.452, 2.21, 1.32], [3.747, 6.86, 3.749], [6.254, 6.988, 1.789]]}}, "structure_relaxed_by_dft": {"cubic_cell_side_angstrom": 10.919, "positions_angstrom": {"In": [[10.907, 10.446, 8.011], [1.261, 4.086, 3.76], [1.697, 6.632, 8.492], [6.457, 4.546, 3.742], [8.068, 7.846, 8.14], [6.926, 7.78, 4.804], [1.137, 4.625, 0.239], [9.286, 2.747, 4.213], [9.771, 5.615, 5.4], [3.552, 4.506, 5.931], [5.092, 9.616, 9.38], [6.268, 1.553, 8.7], [9.017, 5.409, 1.895], [8.473, 10.487, 10.76], [3.784, 3.934, 9.065], [9.807, 8.745, 2.988], [6.709, 4.609, 10.207], [2.838, 9.932, 2.957], [4.461, 7.493, 7.139], [9.696, 2.368, 10.132], [0.807, 3.181, 7.476], [7.098, 4.686, 6.997], [0.158, 0.84, 1.735], [0.643, 0.56, 4.899]], "O": [[6.446, 9.789, 5.915], [7.895, 5.668, 8.745], [2.289, 0.521, 1.614], [3.734, 1.946, 10.164], [2.972, 2.969, 7.324], [8.266, 9.725, 1.817], [7.418, 5.864, 0.715], [8.908, 8.409, 9.962], [8.884, 9.675, 7.118], [4.947, 7.398, 5.189], [7.906, 3.447, 2.68], [3.359, 8.046, 9.283], [10.611, 7.385, 4.442], [1.568, 8.373, 0.344], [8.064, 6.734, 6.322], [1.893, 0.021, 9.111], [3.685, 10.101, 0.019], [6.788, 10.703, 9.662], [2.332, 8.381, 4.328], [3.628, 5.667, 7.749], [0.362, 8.566, 8.901], [7.673, 6.348, 3.419], [8.228, 4.092, 5.396], [0.225, 2.101, 3.424], [1.698, 4.425, 9.162], [5.562, 4.699, 5.599], [7.274, 0.712, 4.101], [10.085, 7.354, 1.38], [0.199, 6.372, 10.048], [2.324, 5.767, 4.736], [9.495, 0.847, 5.265], [4.971, 5.688, 2.692], [0.328, 6.528, 6.768], [2.897, 6.106, 0.228], [4.79, 4.331, 10.815], [10.567, 9.957, 0.434], [10.226, 4.797, 3.428], [0.146, 3.824, 5.637], [8.285, 9.354, 4.296], [4.806, 0.003, 3.317], [0.43, 10.161, 3.165], [2.721, 0.449, 4.546], [6.029, 8.123, 8.248], [6.065, 8.682, 2.907], [0.474, 9.508, 6.03], [9.947, 3.568, 8.443], [2.942, 2.992, 4.511], [9.593, 0.527, 9.2], [3.461, 8.154, 2.102], [4.625, 0.306, 8.084], [0.99, 1.833, 10.85], [6.465, 0.497, 1.423], [5.269, 7.828, 0.169], [2.432, 7.907, 6.906], [1.037, 1.09, 6.925], [5.855, 3.614, 8.335], [7.469, 1.234, 6.994], [2.157, 4.059, 1.883], [5.131, 1.785, 5.587], [9.196, 1.322, 1.01], [7.47, 2.638, 10.301], [5.063, 2.808, 2.917], [9.985, 4.254, 0.309]], "W": [[6.779, 10.378, 2.848], [1.133, 7.89, 5.568], [7.936, 10.778, 5.958], [2.57, 0.704, 10.627], [3.439, 7.791, 0.259], [10.735, 8.26, 10.695], [4.241, 1.672, 4.131]], "Zn": [[3.028, 0.97, 7.357], [9.661, 5.229, 9.414], [4.066, 4.291, 1.661], [7.412, 2.205, 1.325], [3.737, 6.847, 3.738], [6.236, 6.998, 1.755]]}}, "run_times": ["r²SCAN response to a field in our DFT code, 4 runs (99 to 104 atoms): 30 to 36 s each on one H100."]}